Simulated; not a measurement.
{"property": "capture of carriers at a defect's level", "host": "Hf₀.₅Zr₀.₅O₂ in hafnia's polar orthorhombic form, with Hf and Zr in alternate (001) planes", "formula": "HfZrO4", "space_group": "Pc", "defect": "W on a site of Hf next to an interstitial H", "symbol": "W_Hf–H_i", "level": "(-2/-3)", "method": "Every value is calculated by DFT, and not measured, in our plane-wave PAW DFT code. Each is under its method's name: the screened hybrid HSE06; DD-r²SCAN, which is r²SCAN with a share of 1/ε∞ = 0.205 of unscreened exact exchange; the middle-range hybrid HISS; or plain r²SCAN, whose gap is too narrow. The cell has 144 sites, on r²SCAN's lattice, with one mean-value k-point and smooth cutoffs centred on 510 eV (HSE06 and HISS) and 540 eV (DD-r²SCAN and r²SCAN). Each charge's start came from a search of many sites, shapes and spins in r²SCAN and HSE06, on an earlier build. HSE06 relaxed those starts. To find two states that a downhill path joins, one charge's structure is then given the other charge and relaxed. Each method relaxed both states at those spins, and followed each along the line through the minima, with closed shells kept unpolarised. Lower electronic states were searched for at both minima's structures, and not at the other points. The points take a looser SCF tolerance than the default, which moved a test's energy by under 0.2 meV. Where the carrier leaves its orbital on the defect, the difference of the two curves is extended as a straight line. Levels have Kumagai and Oba's correction (Phys. Rev. B 89, 195205), and count from that method's own band edges. The ions beyond the cell are added, as a second vibration that a point charge displaces, to the relaxation energies, Huang–Rhys factors, light, barriers and cross-sections. Cross-sections follow Alkauskas, Yan and Van de Walle (Phys. Rev. B 90, 075202), on each method's anharmonic curves. All take HSE06's electron–phonon coupling with the bands within 26 meV of the edge, uncorrected for the cell's charge, and a point charge's Sommerfeld factor at HSE06's harmonic mean mass. That analysis is by our own code. There is no spin–orbit coupling, dispersion term, vibrational entropy or narrowing of the gap by vibrations.", "lab_check": {"result": "This kind missed most of the marks that were set before it was compared with measurements. Only its levels passed. The figures are HSE06's, mostly for Si, Ge and GaN, and no gate oxide or silicon nitride was checked.", "levels": "Passed in HSE06 and DD-r²SCAN, and missed in the other two. 55 of 57 were found, and missed by 0.13 eV on average (10% of the gap), and by up to 0.67. DD-r²SCAN's missed by 0.13, HISS's by 0.18 and r²SCAN's by 0.28. Differences within a host missed by 0.14 eV, which is 90% of their mean size, though those over 0.2 eV had the right sign in 93% of pairs. The only three in oxides (Ga₂O₃ and ZnO) were all about 0.4 eV too shallow (34 to 71% of their depth). HSE06's gaps of GaN and AlN are 8% too narrow, and the other hybrids' 5 to 16% too wide. Oxides' gaps may be further off.", "relaxation_energies": "Missed. 20 were too large by 0.17 eV on average (53% of the measured mean), as an offset and not a factor, and the other hybrids' were larger still. In GaN about 0.07 eV of that comes from how the measured ones are defined. Changes within a host were good to 28%, and those over 0.1 eV had the right sign in 96% of pairs. Ten phonon energies were 37% too low, largely as they leave out the ions beyond the cell.", "light": "Missed. All 16 energies were too low, by 0.45 eV on average (17%; DD-r²SCAN's missed by 12% and HISS's by 11%) and by up to 1.3 in ZnO, though changes over 0.2 eV within a host all had the right sign. Ten widths in GaN were within 11% on average, but their order was unreliable.", "cross_sections": "Missed badly. 30 of 44 got a value. The 16 that release under three times their relaxation energy were off by a median factor of 10, and by up to 10⁵. The other 14 were off by a median factor of about 6,000, and by up to 10¹⁰ or more, nearly all too low, as were all 7 at attractive centres.", "barriers": "Missed. The cross-sections' own had a value for only 11, which missed by 0.02 eV on average, or as much as their size. Of the 16 classical barriers on the curves, 8 were under 0.1 eV, and the rest were 0.12 to 2.3 eV. So a high barrier or a small cross-section here doesn't show that the real capture is slow."}, "known_error": "A random sample, of 69 levels of 25 defects, was repeated in HSE06 in a cell about twice as large, at one k-point. In gaps over 2 eV the levels moved by 0.3% of the gap on average, the relaxation energies by 1.5% of their mean and the barriers by 5% of theirs. In narrower gaps those were 1.3%, 7% and 27%, the last mostly in a few cases. Cross-sections typically moved under twofold, but at worst by over 10⁵ (in Ge). By the later, fuller set of those repeats, about one in nine distances between the minima, and one in seven Huang–Rhys factors, moved by 10% or more. Searching 26 crossings in all coordinates changed their barriers by about 20% of their mean, and lowered 5 by over 0.1 eV. In a small cell, VASP's HSE06 repeated 172 sums of the two relaxation energies to 0.3% of their mean in the wider gaps, and to 0.5% in the narrower. In one more it ended in another electronic state, and was 55% higher. A barrier that rests on an extended curve is rough. Searching 61 defects again, with three times the random moves, found a lower state at 7 of their 183 stable charges (4%).", "definitions": "Q is the mass-weighted distance along the straight line from the higher charge's minimum (x = 0) to the lower's (x = 1). A charge's relaxation energy is its energy at the other's structure above its own minimum. Its phonon energy is from the cell's curvature along Q about that minimum, and its Huang–Rhys factor counts the phonons in its relaxation. A barrier on the curves is the least classical energy at which the two states meet, with the carrier at its band's edge. Tunnelling or a crossing off the line can make a real activation energy far lower, and a repulsive centre's field adds to it. Marcus's is (released − λ)²/4λ, for the mean relaxation energy λ, where the two are within twofold. A capture is inverted if it releases more than the final charge's relaxation energy. Light's energies are vertical ones, between the level and that band's edge. They're given where they lie in the gap and both charges keep the carrier on the defect, and don't show that it glows. A width is at half height, for a Gaussian. It takes one vibration along the line for all those in the cell, and so is narrower than they would give wherever soft and stiff ones both take part. A cross-section is for direct capture by many phonons alone, into one final structure, and is the coefficient over √(3kT/m), with the density-of-states mass. It leaves out capture through excited or hydrogen-like states, other vibrations, Auger capture and light, so a real one can be far larger. The carrier is taken to be in its band, though many oxides trap holes by themselves. A host's atom between the sites, with an empty site beside it, has sometimes just swung aside by about 1 Å, with its bonds whole. A small v is a vacancy.", "notes_with_values_in_HSE06_unless_they_name_another_method": ["In this host HSE06 traps a hole with no defect, about 0.35 eV from its band's edge. So a defect binds one only by as much as its level is deeper than that.", "Some of these results are doubtful; see the notes after them."], "band_gap_eV": {"HSE06": 5.62, "DD-r²SCAN": 6.33, "HISS": 6.49, "r²SCAN": 4.47}, "level_above_valence_band_eV": {"HSE06": 4.81, "DD-r²SCAN": 5.27, "HISS": 5.63, "r²SCAN": 4.0}, "distance_between_the_minima_u½Å": {"HSE06": 2.83, "DD-r²SCAN": 2.94, "HISS": 3.12, "r²SCAN": 2.85}, "longest_move_of_an_atom_Å": {"HSE06": 0.32, "DD-r²SCAN": 0.33, "HISS": 0.32, "r²SCAN": 0.39}, "part_of_each_relaxation_energy_from_ions_beyond_the_cell_eV": 0.29, "states": [{"charge": -2, "net_spin_μB": 1, "structure_in_HSE06": "One H lies between the sites, with 1 W at 1.71 Å, 1 Zr at 2.13 Å, 5 O at 2.15 to 2.53 Å and 1 Hf at 2.27 Å. One W lies 0.66 Å from a 7-fold site of Hf, with 1 H at 1.71 Å and 6 O at 2.07 to 2.51 Å. Those two atoms are 1.71 Å apart. Of the host's other atoms, these have drawn together: O–Zr from 3.23 to 2.41 Å.", "relaxation_energy_eV": {"HSE06": 0.94, "DD-r²SCAN": 0.99, "HISS": 1.06, "r²SCAN": 0.86}, "phonon_energy_meV": {"HSE06": 27, "DD-r²SCAN": 27, "HISS": 26, "r²SCAN": 26}, "Huang_Rhys_factor": {"HSE06": 28.0, "DD-r²SCAN": 30.0, "HISS": 33.0, "r²SCAN": 26.0}}, {"charge": -3, "net_spin_μB": 0, "structure_in_HSE06": "One H lies between the sites, with 1 W at 1.68 Å, 6 O at 2.17 to 2.53 Å, 1 Zr at 2.27 Å and 2 Hf at 2.43 Å. One W lies 0.81 Å from a 7-fold site of Hf, with 1 H at 1.68 Å, 6 O at 2.08 to 2.71 Å, 1 Zr at 2.79 Å and 1 Hf at 2.90 Å. Those two atoms are 1.68 Å apart. Of the host's other atoms, these have drawn together: O–Zr from 3.23 to 2.38 Å.", "relaxation_energy_eV": {"HSE06": 0.92, "DD-r²SCAN": 0.96, "HISS": 1.02, "r²SCAN": 0.82}, "phonon_energy_meV": {"HSE06": 28, "DD-r²SCAN": 28, "HISS": 28, "r²SCAN": 27}, "Huang_Rhys_factor": {"HSE06": 26.0, "DD-r²SCAN": 27.0, "HISS": 30.0, "r²SCAN": 24.0}}], "electron_capture": {"reaction": "W_Hf–H_i(-2) + e⁻ → W_Hf–H_i(-3)", "centre": "repulsive", "energy_released_eV": {"HSE06": 0.81, "DD-r²SCAN": 1.06, "HISS": 0.86, "r²SCAN": 0.46}, "barrier_on_the_curves_eV": {"HSE06": 0.0, "DD-r²SCAN": 0.0, "HISS": 0.01, "r²SCAN": 0.05}, "Marcus's_barrier_eV": {"HSE06": 0.0, "DD-r²SCAN": 0.0, "HISS": 0.01, "r²SCAN": 0.04}, "emitted_light_eV": {"DD-r²SCAN": 0.1}, "absorbed_light_that_frees_the_carrier_eV": {"HSE06": 1.75, "DD-r²SCAN": 2.05, "HISS": 1.92, "r²SCAN": 1.33}, "direct_multiphonon_cross_section_at_300_K_cm²": {"HSE06": 5.6e-18, "DD-r²SCAN": 6.6e-18, "HISS": 5.5e-18, "r²SCAN": 1.2e-18}, "its_range_among_the_hybrids_in_decades": 0.1, "in_HSE06": {"coupling_eV_per_u½Å": 0.025, "coupling_taken_at": "W_Hf–H_i(-3)", "Sommerfeld_factor_at_300_K": 0.0004, "coefficient_at_300_K_cm³_per_s": 4.8e-11, "cross_section_cm²": {"150 K": 6e-19, "450 K": 1.4e-17}, "its_activation_energy_near_300_K_eV": 0.07}}, "hole_capture": {"reaction": "W_Hf–H_i(-3) + h⁺ → W_Hf–H_i(-2)", "centre": "attractive", "energy_released_eV": {"HSE06": 4.81, "DD-r²SCAN": 5.27, "HISS": 5.63, "r²SCAN": 4.0}, "barrier_on_the_curves_eV": {"HSE06": "over 2.5", "DD-r²SCAN": "over 2.5", "HISS": "over 2.5", "r²SCAN": "over 2.5"}, "Marcus's_barrier_eV": {"HSE06": "over 2.5", "DD-r²SCAN": "over 2.5", "HISS": "over 2.5", "r²SCAN": "over 2.5"}, "emitted_light_eV": {"HSE06": 3.87, "DD-r²SCAN": 4.28, "HISS": 4.57, "r²SCAN": 3.14}, "its_width_at_0_K_eV": {"HSE06": 0.47, "DD-r²SCAN": 0.47, "HISS": 0.49, "r²SCAN": 0.45}, "absorbed_light_that_frees_the_carrier_eV": {"DD-r²SCAN": 6.23}, "doubts_on_the_cross_section": "In HSE06 the capture releases over three times its relaxation energy, where one vibration gives far too little, and other routes usually take over. An attractive centre often captures much faster through its hydrogen-like states.", "direct_multiphonon_cross_section_at_300_K_cm²": {"HSE06": "under 1e-24", "DD-r²SCAN": "under 1e-24", "HISS": "under 1e-24", "r²SCAN": "under 1e-24"}, "in_HSE06": {"coupling_eV_per_u½Å": 0.0078, "coupling_taken_at": "W_Hf–H_i(-2)", "Sommerfeld_factor_at_300_K": 27.0}}, "agreement_between_methods": {"the_level_lies": {"in the gap's upper half": "HSE06, DD-r²SCAN, HISS and r²SCAN"}, "the_lower_barrier_on_the_curves_is": {"the electron's": "HSE06, DD-r²SCAN, HISS and r²SCAN"}, "the_electron's_capture_is": {"not inverted": "HSE06, HISS and r²SCAN", "inverted": "DD-r²SCAN"}, "the_hole's_capture_is": {"inverted": "HSE06, DD-r²SCAN, HISS and r²SCAN"}, "range_of_λ_among_the_hybrids_as_percent_of_its_mean": 11}, "atoms_in_HSE06": {"orbital_that_takes_the_carrier": "By Löwdin's projections at x = 0.5 and one k-point, which can make like atoms differ, it has 60% on W1 (mostly d), 9% on Zr1 (mostly d) and 6% on Zr2 (mostly d), and 2% on the half of the atoms that is furthest from the defect.", "bonds_and_near_distances_that_change_most_Å_from_-2_to_-3": ["Hf2–H1 2.740 → 2.428", "O8–W1 2.509 → 2.705", "Zr1–W1 2.982 → 2.786", "Hf1–H1 2.270 → 2.427", "Zr1–H1 2.131 → 2.265", "O2–W1 2.081 → 2.201"], "columns": "atom | place at x = 0, in Å from the defect's middle | move to x = 1, in Å | moments at x = 0 and 1, in μB | Bader charges likewise", "nearest_atoms": ["W1 | -0.84 -0.03 -0.14 | 0.15 0.01 0.05 | 0.71 0.00 | 1.90 1.54", "H1 | 0.84 0.03 0.14 | 0.14 -0.22 -0.18 | 0.01 0.00 | -0.45 -0.42", "O1 | -0.96 0.54 1.84 | -0.08 -0.03 0.05 | 0.03 0.00 | -1.32 -1.33", "O2 | -2.22 1.30 -0.96 | 0.01 0.02 0.02 | 0.05 0.00 | -1.34 -1.35", "O3 | 0.17 1.01 -1.65 | 0.02 0.01 -0.01 | 0.01 0.00 | -1.32 -1.32", "Zr1 | 0.93 -0.34 2.24 | -0.08 0.03 -0.02 | 0.04 0.00 | 2.68 2.55", "O4 | -0.17 -1.74 0.94 | -0.02 -0.04 0.00 | 0.01 0.00 | -1.34 -1.34", "O5 | -0.31 -1.60 -1.65 | 0.00 -0.03 -0.03 | 0.03 0.00 | -1.38 -1.38", "O6 | 1.73 1.45 1.64 | 0.01 0.01 0.02 | 0.00 0.00 | -1.37 -1.38", "Hf1 | 1.13 2.25 -0.27 | 0.00 -0.02 0.03 | -0.01 0.00 | 2.66 2.58", "O7 | 2.52 -1.35 0.92 | 0.04 -0.03 -0.03 | 0.00 0.00 | -1.39 -1.38", "O8 | -2.77 -1.28 0.87 | -0.07 -0.05 0.04 | 0.01 0.00 | -1.35 -1.35", "O9 | 2.30 -1.29 -1.65 | 0.03 0.00 -0.04 | 0.00 0.00 | -1.40 -1.40", "O10 | 2.90 1.31 -1.02 | 0.02 0.01 0.00 | 0.00 0.00 | -1.39 -1.39", "Hf2 | 1.24 -2.63 -0.38 | -0.01 0.05 -0.01 | 0.01 0.00 | 2.76 2.74", "Zr2 | -1.73 2.37 2.22 | 0.00 -0.01 -0.02 | 0.03 0.00 | 2.71 2.68"]}, "curves_in_HSE06": {"columns": "x | Q in u½Å | the cell's energy in eV above its own minimum, of W_Hf–H_i(-2) | of W_Hf–H_i(-3). Brackets mark a point that the curve leaves out, as one charge's electrons are changing their state there or before it, and a dash one that wasn't obtained.", "points": ["-1.80 | -5.08 | 2.605 | –", "-1.34 | -3.80 | 1.412 | (2.868)", "-0.91 | -2.56 | 0.617 | (2.006)", "-0.46 | -1.30 | 0.151 | 1.258", "0.00 | 0.00 | 0.000 | 0.636", "0.25 | 0.71 | 0.042 | 0.373", "0.50 | 1.41 | 0.165 | 0.173", "0.75 | 2.12 | 0.368 | 0.045", "1.00 | 2.83 | 0.653 | 0.000", "1.44 | 4.08 | 1.390 | 0.162", "1.84 | 5.21 | 2.355 | 0.624", "2.23 | 6.31 | 3.631 | 1.420", "2.63 | 7.43 | 5.293 | 2.619"]}, "host_crystal": {"primitive_cell_Å": ["0.0000 5.0511 0.0000", "-0.0077 0.0000 5.0781", "5.2654 0.0000 -0.0080"], "supercell_matrix": [[-2, 1, -1], [1, -2, -1], [-1, -2, 1]], "nearest_image_Å": 12.5, "means_over_directions_in_r²SCAN": {"optical_permittivity": 4.88, "static_permittivity": 23.6, "mean_longitudinal_optical_phonon_meV": 83}, "masses_of_one_band_and_valley_in_HSE06": {"electron": {"density_of_states": 1.8, "harmonic_mean": 1.8}, "hole": {"density_of_states": 2.5, "harmonic_mean": 1.7}}}, "notes_on_the_results": {"notes_with_values_in_HSE06_unless_they_name_another_method": ["This W_Hf–H_i(-2) lies 0.13 eV above the lowest that was found at that charge, and so is metastable. The level between the two charges' lowest states is at 4.93 eV from the valence band's edge."]}, "run_times": ["HSE06 relaxation and search for lower electronic states in our DFT code, 4 runs (145 atoms): 31 to 45 s each on one H100.", "HSE06 in our DFT code: both charges' relaxations, the points of both curves, and the searches for lower electronic states (145 atoms): 296 s on one H100.", "HSE06 relaxation of the perfect supercell, and band edges in the primitive cell, in our DFT code (144 atoms): 24 s on one H200.", "HSE06 electron–phonon couplings with the band edges in our DFT code (145 atoms): 166 s on one H100.", "DD-r²SCAN in our DFT code: both charges' relaxations, the points of both curves, and the searches for lower electronic states (145 atoms): 313 s on one H100.", "DD-r²SCAN relaxation of the perfect supercell, and band edges in the primitive cell, in our DFT code (144 atoms): 24 s on one H200.", "HISS in our DFT code: both charges' relaxations, the points of both curves, and the searches for lower electronic states (145 atoms): 320 s on one H100.", "HISS relaxation of the perfect supercell, and band edges in the primitive cell, in our DFT code (144 atoms): 34 s on one H200.", "r²SCAN in our DFT code: both charges' relaxations, the points of both curves, and the searches for lower electronic states (145 atoms): 1,273 s on 32 vCPUs (Intel Xeon 6975P-C).", "r²SCAN relaxation of the perfect supercell, and band edges in the primitive cell, in our DFT code (144 atoms): 17 s on 32 vCPUs (AMD EPYC)."]}